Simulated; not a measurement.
{"formula": "Sr2Zn2O2SeS", "space_group": "P3m1", "property": "point defect", "of": {"defect": "Se vacancy"}, "method": {"name": "DD-RSH-CAM supercell at one k-point, with the atoms held where r²SCAN left them after a search in PBEsol, and corrected for its size", "program": "VASP 6.6.1, with our DFT code for the band gap and the permittivities, and pydefect 0.10.1 for the correction", "known_error": "Seven anion vacancies' levels were 0.2 eV from measured ones on average."}, "notes": ["Charges from +2 to −2 were calculated, in a supercell of 56 atoms whose images lie 10.5 Å apart. There, at one mean-value k-point, away from Γ, VASP relaxed 13 defect structures with PBEsol, and then, with r²SCAN, the best at each charge that the defect held. A relaxation stops, often at its first step in the second functional, once it is predicted to gain under 4 meV more in the first or 8 meV in the second, and that gain is counted. One that runs out of steps may have up to 50 meV left. The size correction (after Kumagai and Oba) uses a static permittivity of 9.2 to 10.9 by axis.", "In our tests on nine oxides of Zn, Cd or main-group metals, DD-RSH-CAM's gap was always wider than the measured one, by 0.7 eV on average. So this gap may be too wide, and levels may lie nearer one edge or both than is given.", "The remaining notes are on the crystal's structure and ground state.", "The gap in r²SCAN is typically 20 to 30% too narrow, by our tests."], "structure": {"cell": {"a": 3.968, "c": 11.684}, "sites": [["Sr", "1a", 0, 0, 0], ["Sr", "1b", "1/3", "2/3", 0.4887], ["Zn", "1c", "2/3", "1/3", 0.2643], ["Zn", "1c", "2/3", "1/3", 0.7754], ["O", "1c", "2/3", "1/3", 0.4257], ["O", "1c", "2/3", "1/3", 0.9369], ["Se", "1a", 0, 0, 0.6931], ["S", "1b", "1/3", "2/3", 0.1945]], "relaxed_in": "r²SCAN", "starting_structure": "a calculated one from the Open Quantum Materials Database"}, "values": {"host_band_gap_eV": 3.99, "stable_charges": [2, 0, -1], "transition_levels": [{"charges": "+2/0", "above_valence_band_eV": 2.17, "below_conduction_band_eV": 1.82}, {"charges": "0/-1", "above_valence_band_eV": 3.81, "below_conduction_band_eV": 0.18}]}, "ground_state": {"method": "r²SCAN", "program": "our DFT code", "energy_above_hull_meV_per_atom": 3, "magnetic_order": "none"}, "notes_on_the_results": {"notes": ["VASP then ran DD-RSH-CAM on five of the defect's structures and on the perfect cell, with the atoms held. Those are the states that were stable in r²SCAN or might become so, and the hybrid hasn't tested any other charge. The valence-band top is the perfect cell's highest level, moved by r²SCAN's step from its k-point to the true top, and the gap of 4.0 eV is DD-RSH-CAM's by our DFT code. DD-RSH-CAM's share of exact exchange falls from 100% at short range to 22% at long range, which is the inverse of the crystal's electronic permittivity, and is half way between at 0.4 Å.", "As the Fermi level rises through the gap, the defect's charge goes from +2 to 0, then −1. (+2/0) lies 2.17 eV above the valence-band top and 1.82 eV below the conduction-band bottom. It takes more than one electron at once (negative U), and there the charge +1 lies 0.15 eV higher. (0/−1) lies 3.81 eV above the valence-band top and 0.18 eV below the conduction-band bottom.", "Counting from the valence-band top, the study from r²SCAN's energies, in HSE06's gap of 3.1 eV, has (+2/0) at 1.54 eV; (0/−1) at 2.92 eV. That puts (+2/0) 1.56 eV and (0/−1) 0.18 eV below HSE06's conduction-band bottom.", "At a charge of +2, its 3 nearest Zn (at first 2.48 Å away) move about 0.5 Å outwards. At a charge of 0, its 3 nearest Zn (at first 2.48 Å away) move about 0.5 Å inwards. At a charge of −1, with one unpaired electron and 46% of the atoms' spin on two Zn, its 3 nearest Zn (at first 2.48 Å away) move about 0.55 Å inwards."]}, "run_times": {"this_property": ["Our DFT code, r²SCAN DFPT permittivity and Born charges with their ground state (8 atoms, 144 k-points, further k-points of its own for the field's response): 23 s on 16 vCPUs (AMD EPYC).", "Our DFT code, RPA@r²SCAN dielectric matrix at one q-point with its ground state (8 atoms, 4 k-points, 665 empty bands, 150 eV screening cutoff): 10 s on 16 vCPUs (AMD EPYC).", "Our DFT code, DD-RSH-CAM single point (8 atoms, 72 k-points): 36 s on 16 vCPUs (AMD EPYC).", "Our DFT code, r²SCAN single point (8 atoms, 72 k-points): 7 s on 4 vCPUs (AMD EPYC).", "Our DFT code, HSE06 single point (8 atoms, 72 k-points): 36 s on 16 vCPUs (AMD EPYC).", "Our DFT code, r²SCAN single point with band energies (8 atoms, 144 k-points, bands at 4 k-points): 7 s on 4 vCPUs (AMD EPYC).", "Our DFT code, r²SCAN DFPT Γ-point phonons, permittivity and Born charges with their ground state (8 atoms, 144 k-points, further k-points of its own for the field's response): 40 s on 16 vCPUs (AMD EPYC).", "pydefect, finite-size charge corrections, 18 runs: 2 to 3 s each on 4 vCPUs, summing to 42 s.", "Its runs, timed or not, include those on the perfect crystal, and the semilocal search for the defect's structures."]}}